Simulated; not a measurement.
{"formula": "IrSi3", "space_group": "P6_3mc", "property": "relaxed structure and ground state", "method": {"name": "r²SCAN+D4", "program": "dft", "in_general": "The crystal is relaxed with density functional theory in a plane-wave PAW code, using r²SCAN+D4, with spin. That is r²SCAN, a meta-GGA functional, with the D4 correction for dispersion forces. DFT starts from a learned potential's guess (PET-MAD or PET-OMat) where that lies near the starting structure, and from the starting structure too where the guess goes far. A few collinear magnetic orders are tried wherever a moment survives, and the relaxation keeps the starting symmetry unless such an order lowers it. All this is at 0 K, for perfectly ordered crystals, without zero-point energy, spin–orbit coupling or a Hubbard U. D4 adds an attraction between pairs of atoms, whose strength goes by their elements, their numbers of neighbours and their estimated charges, and a term for triples. For many elements the pairs' strength can change abruptly with the number of neighbours, which put steps of up to 40 meV per atom in the energies of their measured crystals as we scaled the cells. Such steps turned up with Be, Na, Mg, K, Ca, Cr, Mn, Fe, Co, Ni, Rb, Sr, Tc, Ru, Pd, In, Sn, Cs, Ba, Eu, Re, Os, Tl and Pb, though seldom with some of them. Smaller ones, of up to about 7 meV per atom, also turned up with some of the other elements, most often Mo and W."}, "values": {"volume_Å3_per_atom": 15.27, "density_g_per_cm3": 7.52, "formation_energy_eV_per_atom": 0.077, "band_gap_eV": 0.0, "magnetic_order": "none"}, "structure": {"cell": {"a": 4.715, "c": 6.345}, "sites": [["Ir", "2b", "1/3", "2/3", 0], ["Si", "6c", 0.1677, 0.8323, 0.3294]], "relaxed_in": "r²SCAN+D4", "starting_structure": "a calculated one from the Materials Project", "before_relaxation": {"space_group": "P6_3mc", "cell": {"a": 4.778, "c": 6.423}, "sites": [["Ir", "2b", "1/3", "2/3", 0], ["Si", "6c", 0.1673, 0.8327, 0.3268]]}}, "notes_on_the_results": {"notes": ["Relaxed IrSi₃: space group P6_3mc, 8 atoms in the primitive cell, 15.27 Å³ per atom, 7.52 g/cm³", "Neighbours: Ir has 9 Si (3 at 2.49 and 6 at 2.59 Å). Si has 4 Si (2 at 2.34 and 2 at 2.37 Å) and 3 Ir (1 at 2.49 and 2 at 2.59 Å).", "Formation energy: 0.077 eV per atom, from fcc Ir (space group Fm-3m) and Si (space group Fd-3m).", "Magnetism: no moments. No lower state came from starting with parallel or opposed spins.", "Band gap (r²SCAN+D4): none, so it is a metal. The density of states at the Fermi level, averaged over about 0.1 eV, is 0.70 per eV per atom."]}, "run_times": {"this_calculation": ["The learned potential PET-MAD, first guess at the structure, which DFT may not use (8 atoms): 11 s on 4 vCPUs (Intel Xeon).", "r²SCAN+D4 single point, 6 runs (8 atoms): from 5 s (384 k-points, light settings) to 10 s (384 k-points, spin-polarised, light settings) on 4 vCPUs (AMD EPYC), summing to 47 s.", "r²SCAN+D4 single point, 4 runs (16 atoms, 192 k-points, spin-polarised, light settings): 7 to 39 s each on 16 vCPUs, summing to 70 s.", "r²SCAN+D4 relaxation (8 atoms, 384 k-points, 6 steps): 10 s on 4 vCPUs (AMD EPYC).", "r²SCAN+D4 relaxation (8 atoms, 968 k-points, 5 steps): 6 s on 16 vCPUs (AMD EPYC).", "r²SCAN+D4 single point with band energies (8 atoms, 486 k-points, bands at 162 k-points): 14 s on 4 vCPUs (AMD EPYC).", "Together these used 26 vCPU-minutes."]}}